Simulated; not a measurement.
{"formula": "TiV4Cr", "space_group": "P2_1/m", "property": "electric field gradients and quadrupole couplings", "method": {"name": "r²SCAN", "program": "dft", "known_error": "In our tests on 74 crystals, none a known magnet or with a U, 83 quadrupole couplings lay typically 10% from the measured ones, but small ones can be far off, and in four salts with nearly degenerate d orbitals Fe's Mössbauer splittings were mostly 1.6 to 3 times too large."}, "notes": ["The gradients are for atoms at rest. Vzz is the tensor's principal value of largest size. A coupling is the size of eQVzz/h, for the isotope's tabulated quadrupole moment Q (Stone, IAEA, INDC(NDS)-0833, 2021). A site's number counts its element's sites in the structure's order.", "The remaining notes are on the crystal's structure and ground state.", "r²SCAN puts the magnetic metals Cr, Fe and Co too low in energy beside many of their compounds, so one that has been made can seem unstable, most of all where that element is among its competing phases.", "r²SCAN can give a metal moments that are too large, or that the real one lacks, and can choose the wrong order.", "r²SCAN's large moments on V made several metals' volumes over 5% too large in our tests."], "caution": "Some of these results are doubtful; see the notes after them.", "values": {"sites": {"Ti": {"Vzz_1e21_V_per_m2": 1.08, "asymmetry": 0.73, "isotope": "49Ti", "quadrupole_coupling_size_MHz": 6.46, "highest_NQR_line_MHz": 1.31}, "V1": {"Vzz_1e21_V_per_m2": -1.39, "asymmetry": 0.04, "isotope": "51V", "quadrupole_coupling_size_MHz": 1.75, "highest_NQR_line_MHz": 0.376}, "V2": {"Vzz_1e21_V_per_m2": -1.43, "asymmetry": 0.55, "isotope": "51V", "quadrupole_coupling_size_MHz": 1.8, "highest_NQR_line_MHz": 0.373}, "V3": {"Vzz_1e21_V_per_m2": -1.24, "asymmetry": 0.21, "isotope": "51V", "quadrupole_coupling_size_MHz": 1.56, "highest_NQR_line_MHz": 0.333}, "V4": {"Vzz_1e21_V_per_m2": -1.83, "asymmetry": 0.58, "Vzz_axis": "along a (towards a neighbouring V)", "isotope": "51V", "quadrupole_coupling_size_MHz": 2.3, "highest_NQR_line_MHz": 0.476}, "Cr": {"Vzz_1e21_V_per_m2": 1.11, "asymmetry": 0.05, "isotope": "53Cr", "quadrupole_coupling_size_MHz": 4.02, "highest_NQR_line_MHz": 2.01}}}, "structure": {"cell": {"a": 5.334, "b": 4.255, "c": 7.981, "beta": 109.9}, "sites": [["Ti", "2e", 0.1305, 0.25, 0.2522], ["V", "2e", 0.1338, 0.25, 0.9175], ["V", "2e", 0.1208, 0.25, 0.587], ["V", "2e", 0.613, 0.25, 0.5784], ["V", "2e", 0.6286, 0.25, 0.9148], ["Cr", "2e", 0.6281, 0.25, 0.2469]], "relaxed_in": "r²SCAN", "starting_structure": "a calculated one from the Alexandria database"}, "ground_state": {"method": "r²SCAN", "program": "dft", "energy_above_hull_meV_per_atom": 47, "magnetic_order": "ferrimagnetic"}, "notes_on_the_results": {"notes": ["By Löwdin's projections, V1's d orbitals hold 4.04 electrons, and dxy + dx²−y² − (dxz + dyz)/2 − dz² is +0.01, with z along the axis of Vzz; V2's d orbitals hold 3.99 electrons, and dxy + dx²−y² − (dxz + dyz)/2 − dz² is −0.04, with z along the axis of Vzz; V4's d orbitals hold 3.98 electrons, and dxy + dx²−y² − (dxz + dyz)/2 − dz² is −0.07, with z along the axis of Vzz. These counts move charge from anions to cations, so they compare only between sites with like neighbours, and to about 0.03 electron. A positive imbalance makes Vzz more positive, but uneven p orbitals, which aren't counted, often outweigh it.", "At Ti and Cr, a coarser mesh of k-points may change the gradient by up to a quarter, or by 0.04 × 10²¹ V/m² where it is small.", "The gradients are those of the magnetic state, whose order, uneven filling of the orbitals or slight distortion can give a site a gradient or an asymmetry that the structure's symmetry forbids. Where it makes a site's atoms differ, the largest is given. Vzz runs from −1.39 to −0.76 at V1, from −1.43 to −1.03 at V2, from −1.24 to −0.51 at V3, from −1.83 to +1.68 at V4, from +1.01 to +1.08 at Ti and from −1.06 to +1.11 at Cr. An NQR line leaves out the hyperfine field of that order, which would split it.", "The remaining notes are on the crystal's structure and ground state.", "In its magnetic order, a distortion shifts atoms by up to 0.06 Å, which is averaged out in the structure that is given."]}, "run_times": {"this_property": ["r²SCAN single point with electric field gradients, 2 runs (12 atoms, spin-polarised): 2.5 min (560 k-points) and 4.3 min (1,120 k-points) on 16 vCPUs (Intel Xeon).", "r²SCAN single point (12 atoms, 560 k-points, spin-polarised): 2.2 min on 16 vCPUs (Intel Xeon).", "Together these used 2.4 vCPU-hours."]}}